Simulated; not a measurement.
{"what": "Modifying a surface, as before an etch: added HF, on hydroxylated wurtzite ZnO(0001), with 5.6 bridging OH per nm²", "coverage": "4 HF molecules in the cell, which is 3.7 per nm², or 1/3 for each (1×1) cell of the unreconstructed face", "series": "The coverage changes, through 1, 2, 4, 6 and 8 in the cell.", "method": "Plane-wave PAW DFT in our DFT code, with a smooth cutoff centred on 570 eV, a Γ-centred 2×2 mesh, a dipole correction, and Gaussian smearing of 0.02 eV, extrapolated to zero. Slabs and gases were relaxed in r²SCAN+rVV10. RPBE, rev-vdW-DF2 and HSE06 are single points on the r²SCAN+rVV10 structures and lattice, and of those only rev-vdW-DF2 has dispersion. The cell keeps the untreated lattice, so a modified layer can be strained. Energies have no zero-point, thermal or spin–orbit terms, and none is a barrier. Each slab's energy had a search for lower electronic states, spin-polarised ones included (a lighter one in HSE06). Each gas is the lowest of a few shapes, in each functional's own lowest spin, which needn't be the measured ground state.", "starting_surface": "Zn₄₈H₁₂O₅₄, over 108.1 Å². The slab was cut from the bulk crystal, with 4 bilayers, of which the lowest 2 are held. It has one OH for every two top Zn, at places that were sought with the learned potential PET-MAD and ranked in r²SCAN+rVV10. Its back has H on half of the O, which fills its bands. The slab is undoped, so the field of the crystal's spontaneous polarisation isn't screened by carriers.", "search": "Basin hopping with short anneals, on the learned potentials PET-MAD-XS and PET-MAD-S (1.6), which have no spin, tried 7,447 structures, with the added atoms on the surface, in its bonds and beneath it. From the lowest, 200 more were tried on another learned potential. The lowest structures at a lower coverage (repeated at other sites) and with other added elements were also tried here, first on a learned potential. The surface's own atoms could move, but none was added or lost. A structure didn't count if a molecule had come off (but for a hydride that hydrogen bonds hold), if two like added atoms had bonded, if one lay among the held atoms, or if it stood over 6 Å above the starting top. DFT calculated 20 of them and relaxed 14, with PET-MAD-S choosing the optimiser's steps. The lowest in this cell needn't be the real surface's form, nor one that it can reach.", "known_errors": "This surface's values haven't been checked against measurements. On elemental metals, r²SCAN+rVV10 overbound 14 measured adatoms by a mean 12% of their bonds (0.41 eV), and RPBE erred by 5%. Against nine measured enthalpies of reactions among main-group gases, the bare electronic energies were off by a mean 2% (0.16 eV) in r²SCAN+rVV10, 8% in RPBE, 5% in rev-vdW-DF2 and 2% in HSE06. Against four of tungsten's fluorides, which also lack spin–orbit coupling, r²SCAN+rVV10 overbound by a mean 7% (0.9 eV). Removal energies haven't been checked against measurements, and aren't etch rates. They can jump by several eV between coverages, with how well the hole heals. Of about 1,600 whose remaining atoms another calculation also reached, a fifth were over 10% lower with the rest in its lowest known form. RPBE's removal energies can be far below the others'. In one test each on Si, TiN and HfO₂, relaxing the slabs in RPBE at its own volume raised them by 1, 5 and 19% (up to 0.65 eV), which closed under a fifth of that difference. A second search, twice as hard and from another seed, ended over 0.05 eV a cell above or below the first in 3 of 78 plain overlayers, and in 33 of 76 rebuilt layers. Those 33 differed by a median 3% of the mean reaction energy (0.04 eV), and four by over 10%. On the same structures and one k-point, VASP differed from our DFT code by a mean 0.7% in both 173 reaction energies (0.01 eV) and 100 removal energies (0.03 eV). Lower structures can still have been missed. A rebuilt layer's shift of levels depends on the structure that its search ended in, which all the methods share. In 76 such layers a second search moved it by a mean 22% (0.24 eV) in r²SCAN+rVV10, and by up to 2 eV, with a change of sign. It moved 78 plain overlayers' shifts by a mean 4%, and seven of those by 0.05 to 0.5 eV.", "lowest_structure_in_r²SCAN+rVV10": "Back bonds broken in the cell: 10 (10 of them to the starting surface's bridging OH, NHₓ or F). Added atoms that lie beneath a neighbour, other than H on N, O or a halogen: 0. Still whole: 0 of the 4 HF. Formed, and still on the surface: 4 H₂O (4 bonded to an atom of the surface).", "reaction_energies_eV (negative is downhill)": [{"reaction": "HF(g) → HF(surface, split or whole)", "mean_from_the_starting_surface": {"r²SCAN+rVV10": -1.71, "RPBE": -1.21, "rev-vdW-DF2": -1.55, "HSE06": -1.52}, "methods_on_its_sign": "they agree", "mean_from_2_to_4_in_the_cell": {"r²SCAN+rVV10": -1.62, "RPBE": -1.1, "rev-vdW-DF2": -1.45, "HSE06": -1.4}}], "taking_off_an_atom": {"about": "The energy to take one atom of the surface into the gas, alone or with ligands from within 5 Å. PET-MAD-S ranked up to 12 unlike atoms that have enough within that reach, mostly with only their own and the nearest others, and DFT relaxed what the easiest of those left behind. That had no further search, so each value is an upper bound on its reaction's energy in this cell. A lone atom was taken from a modified site. Bonds and moves are net changes, since a like atom can drop into the hole. Only these products were tried.", "from_this_surface": [{"leaves_as": "ZnF₂(g)", "its_unpaired_electrons_in_r²SCAN+rVV10": 0, "energy_eV": {"r²SCAN+rVV10": 4.67, "RPBE": 2.89, "rev-vdW-DF2": 3.98, "HSE06": 3.88}, "methods_on_the_sign": "they agree", "bonds_cut": {"Zn–O": 4, "Zn–F": 3}, "net_bonds_gained_by_the_rest": {"Zn–O": 1}, "its_ligands": "It had 1 of its 2 ligands, and took 1 from other atoms.", "atoms_tried": 10, "largest_move_of_the_rest_Å": 2.92}, {"leaves_as": "H₂O(g)", "its_unpaired_electrons_in_r²SCAN+rVV10": 0, "energy_eV": {"r²SCAN+rVV10": 1.46, "RPBE": 0.77, "rev-vdW-DF2": 1.29, "HSE06": 1.16}, "methods_on_the_sign": "they agree", "bonds_cut": {"Zn–O": 1}, "net_bonds_gained_by_the_rest": {"Zn–F": 1}, "its_ligands": "It had 2 of its 2 ligands already.", "atoms_tried": 12, "largest_move_of_the_rest_Å": 0.69}]}, "the_modified_layer": {"about": "All in r²SCAN+rVV10, as means over each group. For the surface's own atoms, two numbers are the values before and after the modification. Bonds are judged by distance. A back bond joins two of the starting surface's atoms, other than H and terminal groups, and counts as broken once it's 25% longer or another atom has gone into it. ICOHP (more negative for a stronger covalent bond, and not a bond energy) and the bond order ICOBI come from our DFT code's own, still provisional projection, and compare only between bonds of the same elements. Bader's charges are left out where their basins are in doubt. Löwdin's depend on the projection, and show only trends.", "added_atoms": [{"atoms": "3 F, bonded to 1 Zn", "height_over_those_Å": 1.85, "Bader_charge_e": -0.79, "Löwdin_charge_e": -0.68, "F–Zn": {"length_Å": 1.937, "ICOHP_eV": -1.66, "ICOBI": 0.19}}, {"atoms": "1 F, bonded to 3 Zn", "height_over_those_Å": 1.2, "Bader_charge_e": -0.78, "Löwdin_charge_e": -0.73, "F–Zn": {"length_Å": 2.161, "range_Å": [1.99, 2.35], "ICOHP_eV": -1.03, "ICOBI": 0.12}}, {"atoms": "4 H, bonded to 1 O", "height_over_those_Å": 0.14, "Bader_charge_e": 0.65, "Löwdin_charge_e": 0.41, "H–O": {"length_Å": 0.989, "ICOHP_eV": -8.94, "ICOBI": 0.71}}], "lowest_and_highest_added_atom_over_the_starting_top_Å": [-0.96, -0.02], "mean_distance_to_the_nearest_like_added_atom_Å": {"F": 3.73, "H": 4.69}, "the_surface's_atoms": [{"atoms": "4 O, bonded to 1 H of the added atoms", "rise_Å": 0.66, "Bader_charge_e": [-1.25, -1.26], "change_of_Löwdin_charge_e": 0.23, "back_bonds_an_atom": {"before": 3.0, "kept": 1.0, "broken": 2.0}, "kept_back_bonds": {"to": "Zn", "length_Å": [2.144, 2.024], "ICOHP_eV": [-1.42, -1.72], "ICOBI": [0.19, 0.21]}}, {"atoms": "6 Zn, bonded to 1 F of the added atoms", "rise_Å": 0.0, "Bader_charge_e": [1.31, 1.34], "change_of_Löwdin_charge_e": 0.02, "back_bonds_an_atom": {"before": 4.5, "kept": 3.3, "broken": 1.2}, "kept_back_bonds": {"to": "O", "length_Å": [2.002, 1.99], "ICOHP_eV": [-1.9, -1.94], "ICOBI": [0.247, 0.247]}}], "broken_back_bonds_in_the_cell": 10}, "levels_eV": {"about": "The edges are the highest filled and lowest empty levels on the mesh, from the vacuum over the top face. The whole slab's are often states of its untreated back, so the upper half's take only levels with a third or more of their weight above about the starting slab's middle, and can jump by 1 eV or more as a level crosses that share. They are a thin slab's, which may be surface states, and aren't the bulk's ionisation energy or electron affinity.", "edges": {"r²SCAN+rVV10": {"before": {"whole_slab": [-4.23, -2.66], "upper_half": [-4.23, -2.66]}, "after": {"whole_slab": [-6.59, -4.91], "upper_half": [-6.59, -4.91]}}, "HSE06": {"before": {"whole_slab": [-5.0, -2.15], "upper_half": [-5.0, -2.15]}, "after": {"whole_slab": [-7.52, -4.54], "upper_half": [-7.52, -4.54]}}}, "rise_of_the_vacuum_level_over_the_held_atoms'_potential": {"r²SCAN+rVV10": 2.36, "RPBE": 2.25, "rev-vdW-DF2": 2.24, "HSE06": 2.52}}, "other_structures": {"others_that_r²SCAN+rVV10_relaxed_to_within_0.01_to_0.2_eV_a_cell": 7, "some_with_other_sites_or_bonds (which needn't be the next lowest)": [{"r²SCAN+rVV10_energy_above_this_one_eV_a_cell": 0.43, "added_atoms": "4 H bonded to 1 O; 2 F bonded to 3 Zn; 1 F bonded to 1 Zn; 1 F bonded to 2 Zn. Broken bonds of the surface's own: 12."}]}, "structure": {"about": "Relaxed in r²SCAN+rVV10, in Cartesian Å, and without its 78 deepest atoms.", "cell": [[11.174, 0.0, 0.0], [-5.587, 9.677, 0.0], [0.0, 0.0, 31.0]], "added": ["H 0.65 6.60 13.64", "H -3.69 7.48 13.53", "H -1.02 2.18 13.43", "H 4.52 2.25 13.41", "F 0.52 4.84 13.30", "F 5.83 5.10 13.24", "F -2.16 7.19 13.15", "F 3.04 7.88 12.70"], "others": ["H 5.48 0.09 13.55", "H 5.53 9.66 13.54", "H 6.13 6.72 13.52", "H -0.70 3.75 13.48", "H 4.74 3.85 13.48", "H -0.64 7.43 13.46", "O 0.35 7.51 13.44", "O 6.51 7.62 13.40", "O -1.42 3.08 13.31", "O 4.08 3.13 13.29", "O 10.77 0.62 12.91", "O 5.13 0.70 12.89", "Zn 3.76 9.57 11.60", "Zn 0.99 8.00 11.57", "Zn 3.84 0.02 11.44", "Zn 0.70 1.43 11.43", "Zn 6.31 1.48 11.41", "Zn 0.79 4.77 11.40", "Zn 6.35 4.82 11.40", "Zn 6.50 8.01 11.40", "Zn 9.19 3.18 11.37", "Zn 3.57 3.23 11.34", "Zn 3.63 6.56 11.34", "Zn -1.92 6.50 11.34", "O 7.27 3.15 10.94", "O -3.66 9.62 10.92", "O 1.86 9.64 10.90", "O 1.67 3.08 10.90", "O 1.75 6.34 10.78", "O -1.09 4.83 10.77", "O 7.38 6.36 10.77", "O 4.46 4.89 10.77", "O -0.89 8.07 10.76", "O 4.71 8.06 10.68", "O 10.05 1.60 10.65", "O 4.51 1.70 10.61"]}, "run_times": ["r²SCAN+rVV10 relaxation of the starting surface in our DFT code, with other functionals' single points (114 atoms): 723 s on 16 vCPUs (AMD EPYC).", "r²SCAN+rVV10 relaxations of a gas in our DFT code, with other functionals' single points, 3 runs (2 to 3 atoms): 800 to 1,851 s each on 8 vCPUs (AMD EPYC, Intel Xeon).", "r²SCAN+rVV10 relaxations with the treatment undone, in our DFT code (114 atoms): 137 s on 16 vCPUs (AMD EPYC).", "HSE06 single points in our DFT code, from r²SCAN+rVV10's states, 2 runs (114 to 122 atoms): 49 to 77 s each on one H200.", "basin hopping on the learned potentials PET-MAD-XS and PET-MAD-S (1.6), 2 runs (122 atoms): 1,741 to 2,516 s each on 16 vCPUs (AMD EPYC, Intel Xeon).", "random changes to structures, with no calculation: 12 s on 4 vCPUs (AMD EPYC).", "relaxations with a learned potential, and not DFT, 3 runs (122 atoms): 1 to 29 s each on one shared H100.", "r²SCAN+rVV10 relaxations of a coverage's candidates in our DFT code, with other functionals' single points (122 atoms): 1,683 s on 16 vCPUs (AMD EPYC).", "r²SCAN+rVV10 relaxations of the surfaces that products leave behind, in our DFT code, with other functionals' single points (119 atoms): 1,869 s on 16 vCPUs (Intel Xeon)."]}